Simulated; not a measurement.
{"formula": "Au5Zn", "space_group": "Cmmm", "property": "Bader charges", "method": {"name": "r²SCAN, with Bader's analysis of the density", "program": "our DFT code", "known_error": "In our tests on over 100 crystals, our DFT code's and VASP's mean charges of an element differed by 0.01 e in the median, and by about 0.3 e at most, in perchlorates, where our DFT code's match a calculation with all the electrons."}, "notes": ["Sites are numbered by element in the order of the structure's list, and are given only where an element's atoms differ by 0.05 e or more.", "A Bader charge is not an oxidation state: in a salt it's usually smaller, and in an alloy it also counts how the atoms share the space.", "Our own script averages the atoms' charges, and gives any maximum of the density on a bond between two like atoms of a non-metal or metalloid to those atoms.", "Electrons between the atoms, as in an electride, count as an atom's unless the density has a maximum there.", "The values leave out spin–orbit coupling."], "caution": "The crystal's structure or ground state is in some doubt; see the notes after the results.", "values": {"mean_charges_e": {"Au": -0.14, "Zn": 0.72}, "charges_of_unlike_sites_e": {"Au1": -0.2, "Au2": -0.11, "Au3": -0.15}, "mean_basin_volumes_Å3": {"Au": 18.1, "Zn": 11.4}}, "structure": {"cell": {"a": 3.938, "b": 12.327, "c": 4.197}, "sites": [["Au", "2a", 0, 0, 0], ["Au", "4i", 0, 0.3338, 0], ["Au", "4j", 0, 0.158, 0.5], ["Zn", "2c", 0.5, 0, 0.5]], "relaxed_in": "r²SCAN", "starting_structure": "a calculated one from the Alexandria database"}, "ground_state": {"method": "r²SCAN", "program": "our DFT code", "energy_above_hull_meV_per_atom": 10, "magnetic_order": "none"}, "notes_on_the_results": {"notes": ["The remaining notes are on the crystal's structure and ground state.", "Learned potentials relaxed some other structures of this formula and put them higher, and DFT didn't calculate them, so one may still be lower."]}, "run_times": {"this_property": ["Our DFT code, r²SCAN single point with Bader charges (6 atoms, 864 k-points): 24 s on 4 vCPUs (AMD EPYC)."]}}